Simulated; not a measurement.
{"formula": "ScAuSi", "space_group": "P-6m2", "property": "Seebeck coefficient against doping and temperature", "of": {"carriers": "holes"}, "method": {"name": "Boltzmann equation at a constant relaxation time, on HSE06's bands with spin–orbit coupling, as our own script fitted them to its levels and r²SCAN's", "program": "The DFT code and BoltzTraP2 26.3.1", "known_error": "In our tests on five undoped semimetals at 300 K, it had the wrong sign in two, and missed the measured coefficients by 8 to 79 μV/K, while it gave another, Fe₂VAl, a false gap of about 1 eV. In later tests with the DFT code on ScAs and WSi₂, whose bands overlap by over 1 eV, it had the right signs, and missed their small coefficients by up to 7 μV/K. Our only test on a doped crystal whose bands overlap by over 0.1 eV in r²SCAN was Cu₃SbSe₄, which is really a semiconductor, and there it missed measured coefficients by up to 370 μV/K."}, "notes": ["BoltzTraP2 interpolated the bands from 577 k-points that symmetry leaves distinct, and misses further points near the edges by about 2 meV.", "Each mass is that of one parabolic band with as many holes and the same conductivity or Seebeck coefficient. Those are of the holes alone, and count the undoped crystal's own among them.", "The values without an axis are for grains of all orientations side by side.", "While one sign of carrier conducts, the coefficient depends on how the relaxation time changes with energy, and not on its length. The second set of values has scattering in proportion to the density of states, which in doped crystals missed measurements by more, nearly always falling short, and sometimes had the wrong sign. Among undoped semimetals it had the measured sign in CoSi, NbP, NbAs, TaAs and ScAs, but on r²SCAN's bands not in Fe₂VAl.", "Doping only moves the Fermi level in the static crystal's bands, which is crude at 10²¹ per cm³. Phonon drag and polarons are left out, and whether the crystal can be so doped or so heated isn't calculated."], "caution": "Some of these results are doubtful; see the notes after them.", "structure": {"cell": {"a": 4.222, "c": 6.87}, "sites": [["Sc", "1a", 0, 0, 0], ["Sc", "1b", 0, 0, 0.5], ["Au", "2h", "1/3", "2/3", 0.2146], ["Si", "2i", "2/3", "1/3", 0.296]], "relaxed_in": "r²SCAN", "starting_structure": "a measured one from the Crystallography Open Database"}, "values": {"net_doping_per_cm3": [1e+18, 1e+19, 1e+20, 1e+21], "seebeck_coefficient_microvolt_per_K": {"300 K": [-3, -2, 1, 7], "600 K": [-3, -2, 3, 14], "900 K": [5, 5, 10, 22]}, "seebeck_coefficient_with_scattering_by_density_of_states_microvolt_per_K": {"300 K": [54, 54, 54, -7], "600 K": [89, 88, 82, -15], "900 K": [78, 78, 70, -20]}, "seebeck_coefficient_by_axis_microvolt_per_K": {"a": {"300 K": [8, 8, 9, 7], "600 K": [13, 13, 16, 13], "900 K": [22, 22, 25, 21]}, "c": {"300 K": [-38, -38, -34, 8], "600 K": [-64, -63, -55, 18], "900 K": [-67, -66, -57, 31]}}, "conductivity_over_relaxation_time_1e18_per_ohm_m_s": {"300 K": [43, 43, 43, 85], "600 K": [46, 46, 46, 83], "900 K": [51, 51, 51, 81]}, "conductivity_over_relaxation_time_by_axis_1e18_per_ohm_m_s": {"a": {"300 K": [50, 50, 52, 110], "600 K": [55, 55, 56, 110], "900 K": [62, 62, 63, 110]}, "c": {"300 K": [30, 30, 26, 31], "600 K": [29, 29, 27, 31], "900 K": [29, 29, 28, 32]}}, "undoped_seebeck_coefficient_microvolt_per_K": {"300 K": -3, "600 K": -3, "900 K": 5}, "undoped_seebeck_coefficient_with_scattering_by_density_of_states_microvolt_per_K": {"300 K": 54, "600 K": 89, "900 K": 78}, "undoped_seebeck_coefficient_by_axis_microvolt_per_K": {"a": {"300 K": 8, "600 K": 13, "900 K": 22}, "c": {"300 K": -38, "600 K": -64, "900 K": -67}}, "undoped_conductivity_over_relaxation_time_1e18_per_ohm_m_s": {"300 K": 43, "600 K": 46, "900 K": 51}, "undoped_conductivity_over_relaxation_time_by_axis_1e18_per_ohm_m_s": {"a": {"300 K": 50, "600 K": 55, "900 K": 62}, "c": {"300 K": 30, "600 K": 29, "900 K": 29}}, "undoped_carriers_of_each_sign_per_cm3": {"300 K": 2.5e+20, "600 K": 2.9e+20, "900 K": 3.6e+20}, "fermi_level_below_the_valence_band_top_eV": {"300 K": [0.43, 0.43, 0.45, 0.94], "600 K": [0.47, 0.47, 0.49, 0.93], "900 K": [0.52, 0.52, 0.54, 0.92]}, "conductivity_mass_in_electron_masses": {"300 K": [0.21, 0.21, 0.21, 0.33], "600 K": [0.22, 0.22, 0.22, 0.34], "900 K": [0.23, 0.23, 0.24, 0.35]}, "seebeck_mass_in_electron_masses": {"300 K": [0.27, 0.27, 0.27, 0.23], "600 K": [0.27, 0.27, 0.27, 0.23], "900 K": [0.27, 0.27, 0.27, 0.25]}, "highest_power_factor_over_relaxation_time_1e10_W_per_m_K2_s": {"300 K": 0.96, "600 K": 3.3, "900 K": 5.5}, "doping_at_that_power_factor_per_cm3": {"300 K": 6e+20, "600 K": 6e+20, "900 K": 7e+20}, "seebeck_coefficient_at_that_power_factor_microvolt_per_K": {"300 K": 12, "600 K": 23, "900 K": 28}, "overlap_of_these_bands_eV": 0.59}, "ground_state": {"method": "r²SCAN", "program": "dft", "energy_above_hull_meV_per_atom": 0, "magnetic_order": "none"}, "notes_on_the_results": {"notes": ["The bands are r²SCAN's, corrected by a fit to HSE06's own levels at 42 k-points. Near the edges the fit misses a point that is left out of it by about 8 meV, on average.", "The bands have an overlap of 0.59 eV, against an overlap of 0.52 eV in r²SCAN with spin–orbit coupling. A narrow gap or an overlap can change much with the method, and these results with it.", "Within 0.3 eV of their top, the valence bands have maxima at a point near k = (0.01, 0, 0.2) (2 valleys, with one spin). Here k is in the reciprocal axes of the conventional cell. Valleys with a barrier of under 15 meV between them count as one. Where the coupling parts the spins, a valley that is named for a point may lie beside it.", "If the real crystal has a gap, even HSE06 may leave it too narrow or closed, since the structure was relaxed without one, which can move the bonds that set it.", "The undoped crystal's own electrons and holes change the coefficient by 10 μV/K or more up to 10²⁰ per cm³ at 300 K, up to 10²⁰ at 600 K and up to 10²⁰ at 900 K, and the second set's often at heavier doping and lower temperature too. Those values, of which some even have their sign reversed, hang on the overlap, and on giving electrons and holes the same relaxation time.", "The undoped values hang on the overlap, and the coefficient above all on the assumption that electrons and holes have the same relaxation time. At 300 and 600 K the two sets disagree even in its sign, so the bands alone don't settle it.", "The highest power factor is sought among the dopings of 10¹⁷ to 10²¹ per cm³ that give the coefficient the carriers' own sign, and leave the Fermi level within 0.5 eV of the overlap. At 300, 600 and 900 K its coefficient is under 100 μV/K in size, so the carriers' own conduction of heat would leave a poor thermoelectric.", "The remaining notes are on the crystal's structure and ground state.", "Spin–orbit coupling takes the ground state's density of states at the Fermi level from 0.12 to 0.15 per eV per atom."]}, "run_times": {"this_property": ["r²SCAN+SOC single point with band energies, 10 runs (6 atoms, 600 k-points): from 13 s (bands at 10 k-points) to 25 s (bands at 118 k-points) on 16 vCPUs (AMD EPYC), summing to 3.0 min.", "Gaussian-process model of a hybrid's correction to the bands, 3 runs: 2 to 4 s each on 4 vCPUs (AMD EPYC), summing to 9 s.", "HSE06+SOC single point with band energies, 2 runs (6 atoms, 75 k-points, light settings): 3.6 min (bands at 14 k-points) and 4.7 min (bands at 18 k-points) on 16 vCPUs (AMD EPYC).", "BoltzTraP2, band interpolation and Boltzmann transport (6 atoms, 18 bands, 577 irreducible k-points): 60 s on 4 vCPUs (AMD EPYC).", "BoltzTraP2, band interpolation and search for valleys (6 atoms, 18 bands, 577 irreducible k-points): 46 s on 4 vCPUs (AMD EPYC).", "Together these used 3.1 vCPU-hours."]}}